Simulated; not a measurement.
{"formula": "LaCu4Ag", "space_group": "F-43m", "property": "relaxed structure and formation energy", "method": {"name": "r²SCAN", "program": "dft", "known_error": "On alloys and other crystals with few anions or none in our tests, it missed measured formation enthalpies by 0.05 eV per atom and volumes by 1.5% on average. Its competing phases and elements may have used any of our builds. Put on one zero, their energies agreed within 0.13 meV per atom in nine of ten, but about one magnetic run in fifty ended in another state."}, "notes": ["A learned potential took the relaxation's first steps, and DFT finished it. No distortion of lower symmetry was looked for, except any that an order of spins or orbitals brings, so the crystal may be unstable against one.", "The hull is built from a list of measured and predicted phases of these elements, in the same method. Most of those were relaxed by a learned potential and then loosely by DFT, which in a few left the potential's cell as it was.", "In our tests the cohesive energies of 22 transition metals missed by 0.4 eV per atom on average, and a compound carries its elements' errors in proportion.", "The states at the Fermi level are averaged over about 0.1 eV.", "The formation energy is relative to double hcp La, fcc Cu and fcc Ag.", "Our list of phases has no other structure of this formula, so none was compared."], "structure": {"cell": {"a": 7.257}, "sites": [["La", "4a", 0, 0, 0], ["Cu", "16e", 0.6226, 0.6226, 0.6226], ["Ag", "4c", 0.25, 0.25, 0.25]], "relaxed_in": "r²SCAN", "before_relaxation": {"source": "a calculated one from the Alexandria database", "space_group": "F-43m", "cell": {"a": 7.326}, "sites": [["La", "4a", 0, 0, 0], ["Cu", "16e", 0.623, 0.623, 0.623], ["Ag", "4c", 0.25, 0.25, 0.25]]}}, "values": {"formation_energy_eV_per_atom": -0.149, "energy_above_hull_meV_per_atom": 9, "cohesive_energy_eV_per_atom": 3.88, "band_gap_eV": 0.0, "states_at_fermi_level_per_eV_per_atom": 0.42, "unenhanced_sommerfeld_coefficient_mJ_per_K2_per_mol_of_atoms": 0.99, "density_g_per_cm3": 8.71, "volume_Å3_per_atom": 15.92, "magnetic_order": "none", "dimensions_of_bonding": 3, "is_polar": false, "nearest_neighbours_Å": {"Cu–Cu": 2.52, "Cu–Ag": 3.0, "La–Cu": 3.01}, "neighbours": {"La": "12 Cu at 3.01 Å and 4 Ag at 3.14 Å", "Cu": "6 Cu (3 at 2.52 and 3 at 2.62 Å), 3 Ag at 3.00 Å and 3 La at 3.01 Å [icosahedron]", "Ag": "12 Cu at 3.00 Å and 4 La at 3.14 Å"}, "lowest_mixture_of_other_formulas": [{"formula": "LaCu5Ag", "space_group": "Pnma", "share_of_atoms": 0.7, "formation_energy_eV_per_atom": -0.145, "structure_is_by_analogy": true}, {"formula": "LaCu5", "space_group": "P6/mmm", "share_of_atoms": 0.2, "formation_energy_eV_per_atom": -0.137, "structure_is_from": "the Materials Project"}, {"formula": "LaAg2", "space_group": "Imma", "share_of_atoms": 0.1, "formation_energy_eV_per_atom": -0.3, "structure_is_from": "the Materials Project"}], "energy_above_that_mixture_meV_per_atom": 9}, "notes_on_the_results": {"notes": ["The relaxed crystal is itself among the listed phases, one built by analogy with a form of NdCu₄Ag.", "No lower state came from starting with parallel spins."]}, "run_times": {"relaxation_and_ground_state": ["The learned potential PET-MAD, first guess at the structure, which DFT may not use (6 atoms): 18 s on 4 vCPUs (AMD EPYC).", "r²SCAN single point, 5 runs (6 atoms): from 4 s (7×7×7 k-mesh, light settings) to 10 s (7×7×7 k-mesh, spin-polarised, light settings) on 4 vCPUs (AMD EPYC), summing to 36 s.", "r²SCAN relaxation (6 atoms, 432 k-points, 4 steps): 10 s on 4 vCPUs (AMD EPYC).", "r²SCAN single point with band energies (6 atoms, 8×8×8 k-mesh, bands at 96 k-points): 12 s on 4 vCPUs (AMD EPYC).", "Together these used 5.1 vCPU-minutes."]}}